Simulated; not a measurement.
{"formula": "BaCa3Se4", "space_group": "P6_3/mmc", "property": "refractive index and optical absorption", "method": {"name": "r²SCAN+rVV10 by independent particles, moved to HSE06's gap, without excitons, local fields, phonons or spin–orbit coupling", "program": "dft", "known_error": "In our tests on 54 crystals with direct gaps over 1.2 eV, it missed the refractive index measured below the gap by 3% on average, while Abbe numbers were about a quarter too high, and absorption near the edge was often only half the measured."}, "notes": ["The onsets share the error of HSE06's gap. In our tests on 150 semiconductors to which it gave 1 to 4 eV, HSE06 missed the measured gap by 0.3 eV on average, and was up to about 1 eV too narrow in ionic ones.", "The remaining notes are on the crystal's structure and ground state.", "The gap in r²SCAN+rVV10 is typically 20 to 30% too narrow, by our tests."], "caution": "Some of these results are doubtful; see the notes after them.", "structure": {"cell": {"a": 4.267, "c": 28.421}, "sites": [["Ba", "2c", "1/3", "2/3", 0.25], ["Ca", "2a", 0, 0, 0], ["Ca", "4f", "1/3", "2/3", 0.6181], ["Se", "4e", 0, 0, 0.1768], ["Se", "4f", "1/3", "2/3", 0.0591]], "relaxed_in": "r²SCAN+rVV10", "starting_structure": "a calculated one from the Alexandria database"}, "values": {"refractive_index_at_long_wavelengths": 2.25, "electronic_permittivity": 5.08, "refractive_index_at_589_nm": 2.37, "refractive_index_at_589_nm_by_polarisation": {"across c": 2.35, "along c": 2.41}, "birefringence_at_long_wavelengths": 0.036, "birefringence_at_589_nm": 0.055, "abbe_number": 14, "onset_of_direct_absorption_at_1_per_μm_eV": 3.53, "onset_above_band_gap_eV": 0.84, "onset_of_direct_absorption_at_10_per_μm_eV": 3.62, "direct_absorption_at_589_nm_per_μm": 0, "efficiency_of_an_ideal_solar_cell_0.5_μm_thick_by_direct_absorption_percent": 0.8}, "ground_state": {"method": "r²SCAN+rVV10", "program": "dft", "energy_above_hull_meV_per_atom": 37, "magnetic_order": "none"}, "notes_on_the_results": {"notes": ["Every transition is moved up by 0.53 eV, which makes the least direct gap 3.53 eV, as in HSE06. The band gap in HSE06 is 2.70 eV, and without phonons nothing is absorbed between the two.", "The transition across r²SCAN+rVV10's least direct gap, at M, is allowed: its Kane energy 2|p|²/m is 2.50 eV, as a mean over polarisations (1.5 across c and 4.5 along c). That is summed over the 3 transitions within about 0.03 eV of the lowest.", "Up to 11 eV, the mean ε₂, smoothed, has peaks of 3.5 at 3.9 eV and 8.3 at 7.0 eV.", "Sunlight (AM1.5G) offers 4.0 mA/cm² above the band gap of 2.70 eV, of which a film 500 nm thick on a mirror, with no reflection at its front, absorbs 0.4 by direct transitions. With only the radiative loss of a perfect absorber with that gap, a film's efficiency would be 0.8%. With so indirect a gap a real film also absorbs with a phonon's help, as silicon does, and could be far more efficient.", "Spin–orbit coupling, which is left out, narrows the band gap by 0.07 eV, and may move the onsets by as much."]}, "run_times": {"this_property": ["HSE06 single point with band energies (16 atoms, 27 k-points, bands at 3 k-points): 49 s on 16 vCPUs (AMD EPYC).", "r²SCAN+rVV10 single point with independent-particle optics, 2 runs (16 atoms, 49 k-points): 51 s (1 k-point for the optics, 75 empty bands) and 14 min (120 empty bands) on 4 vCPUs (AMD EPYC).", "Together these used 71 vCPU-minutes."]}}